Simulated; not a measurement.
{"defect": "a dangling bond on Si, backed by three Si", "passivant": "NH₂", "place": "1.4 Å into the Si from interface 1, Si(001) under nitrided SiO₂", "stack": "nitrided SiO₂ on Si(001)", "series": ["one dangling bond's passivants (at H133, a dangling bond on Si, backed by three Si) in a stack of nitrided SiO₂ on Si(001), by the passivant", "NH₂ on the dangling bonds in a stack of nitrided SiO₂ on Si(001)"], "model": "The clean cell has 262 atoms and is 12.2 × 12.2 Å in the plane. It repeats 18 Å of Si and 12 Å of amorphous SiO₂, with no vacuum. In the plane the Si has r²SCAN's lattice constant (a = 5.444 Å). The film is one small, fully bonded network of about 2.3 g/cm³, which stands in for the glass. It has six N atoms near interface 1 and three near interface 2, but its band edges and permittivity are taken as the pure oxide's. The channel's atoms with one, two and three bonds to O or N number 4, 4 and 2 at interface 1, and 4, 6 and 1 at interface 2. The cell is one of 48 networks that were annealed by switching bonds under a model of springs, with five H atoms on chosen sorts of site. The learned potential PET-MAD relaxed the lowest, and r²SCAN chose among eight for a low energy, a clean gap, a small field in the channel and a usual density. The cell was aged until 47 anneals and pushes with PET-MAD proposed nothing that r²SCAN put 0.01 eV lower. r²SCAN then relaxed its atoms and its period. A real interface has many local structures, and this is only one.", "method": "Plane-wave PAW DFT in our DFT code, with waves that fade out about a cutoff of 510 eV and end at 561, the one k-point (¼, ¼, ¼) and 0.01 eV of Gaussian smearing. The meta-GGA r²SCAN and the screened hybrid HSE06 each relaxed all the atoms, at a fixed lattice. The learned potential PET-MAD, which knows no charge, relaxed 11 starts of the bare defect and 62 with the passivant, and proposed their forms. Rough neutral single points, and then the relaxed states' orbitals, suggested which charges could be stable with the Fermi level between about -1.6 and 2.7 eV on HSE06's scale below. No charge past ±4 was tried, nor past ±2 in a cell that differs from the clean one only by an O atom or an added H. r²SCAN relaxed the likeliest forms, and any that were built by rule, with the charge +1, 0 or −1 when bare and 0 with the passivant. In each charge that the passivated one held, it also relaxed any new form among the lowest two that another learned potential found from those forms and 32 or more distortions. For the passivated defect that search had two rounds, whose starts and forms are counted together, repeats included. The second had more and other distortions, and handed up to twice as many forms to r²SCAN. HSE06 relaxed the lowest of them, and further starts. Each charge's lowest state was then solved again with a free spin and a search for lower electronic states. A charge counts only if it stays at the defect, and its periodic images are removed by this study's own solution of Komsa and Pasquarello's model for layered dielectrics. The single points are only of the charges that HSE06 holds. So small a cell can't show a shallow level. A layer's band edges are calculated apart, in the same functional on a k-mesh, and lined up by the potential at its inner atoms. They are the bulk material's, and lack a thin layer's confinement, though a monolayer's are those of the lone sheet. A crystal's have r²SCAN's shift from spin–orbit coupling, which nothing else has, and a glass's lie in the tails of its bands. No energy has vibrations or temperature.", "known_errors": "Against 10 measured activation energies of H₂'s reaction with dangling bonds and of the H's loss, with zero-point terms, HSE06 was 0.35 eV off on average (16% of their size). That missed our marks, but beat predicting no change between like cases. The others' mean misses were: HISS 0.36 eV (17%), r²SCAN 0.39 eV (18%). At the Si and Ge of a channel, its barriers counted from H₂ in the gas were on average 0.33 eV too low (21%), and its energies to free an H atom 0.48 eV too high (18%). Some of the measured barriers count from H₂ dissolved in the oxide, which could move that first error by 0.1 eV (6%) either way. Those are all in Si, SiGe, SiC or SiO₂, and no other material's, passivant's or step's energy was checked. r²SCAN's anharmonic X–H stretches were on average 2.6% from 12 measured ones, some of them on free surfaces. That failed our check, as it did no better between like cases than predicting no change. Against 10 measured levels of dangling bonds at Si and SiC under SiO₂, HSE06 was 0.58 eV off on average (28% of the gap). That failed our check, as it did no better between like cases than predicting no change. On Si its +1/0 levels were on average 0.31 eV too low (28%), and its 0/−1 levels 0.13 eV too high (12%). On SiC those of a C adatom over a second-layer C, which may not be the measured centre, were 2.01 eV too high (62%). Against 46 measured levels of main-group defects in bulk crystals, placed in the middle of such stacks' channels, HSE06 gave a value for 43, and was 0.13 eV off on average (7% of the gap). That missed our marks, but beat predicting no change between like cases. Against 24 measured levels of transition metals placed likewise, HSE06 was 0.18 eV off on average (13% of the gap). That passed our check. Against 9 measured levels in insulators, which are less surely assigned, HSE06 gave a value for 7, and was 0.54 eV off on average (8% of the insulator's calculated gap), mostly too low. That missed our marks, but beat predicting no change between like cases. Against 36 measured valence offsets at insulators, HSE06 was 0.73 eV off on average (36% of their size), mostly too low. That missed our marks, but beat predicting no change between like cases. HSE06's isotropic hyperfine couplings were a median of 22% from 9 measured ones. That missed our marks, but beat predicting no change between like cases. A 4×4 k-mesh moved r²SCAN's formation energies of seven defects by up to 0.03 eV (about 1%) in a stack on Si that is 12 Å wide, and a Si vacancy's by 0.18 eV (about 5%) in one of 11 Å. The search for forms had one round unless the method says two, and it can miss a lower one, above all in a glass. After one round, a harder search put some charge over 0.1 eV lower in r²SCAN in 18 of 70 random defects, by 0.55 eV on average (19% of those formation energies) and up to 1.3. After two, a third round did so in 8 of 50 others, by 0.47 eV on average (23% of those formation energies) and up to 1.0. A state with fewer than two unpaired electrons had our DFT code's light search for lower electronic states, and its standard one lowered none of 180 such states. In 139 defects, VASP's r²SCAN levels on the same structures differed by 0.02 eV on average (0.8% of the first layer's HSE06 gap). In 73 cases drawn at random, a wider search from another seed found a passivated form over 0.1 eV lower in r²SCAN for 21, by up to 3.44 eV (74% of its binding energy). In 69 cases, VASP's r²SCAN binding energy on the same structures differed by 0.03 eV on average (0.5%).", "notes": ["The stack was built round an H atom at this site, so a larger passivant may have less room than one that was there as the insulator grew.", "In each charge the search preferred forms in which the passivant stays as a cap on that atom. One with other bonds can be lower.", "Bare: At a level outside the gap of Si, one of the two charges would in time give its carrier to those bands. It stays at the defect here, since this thin cell's gap is wider or its own atoms hold it.", "With the passivant: No other charge was run, as no form had an orbital at the defect that could take one in that range. This cell can't show a shallow level.", "With the passivant: The defect may have further levels in its own layer's wider gap, since a charge whose orbital lies in the bands of Si can't be kept on it here.", "With the passivant: In charge 0 it lies 0.1 Å into the amorphous SiO₂ from interface 1, Si(001) under nitrided SiO₂."], "conventions": "Edges, levels and orbitals count from each functional's own valence edge of Si, where that layer comes nearest to the bare defect. A built-in field makes that edge vary with depth, which moves any energy that changes the charge. A binding energy is what it takes to remove the passivant, and a reaction energy is negative where passivation gives energy off. An energy at an edge or at mid-gap has the Fermi level there in Si, and each defect in its lowest held charge. Atoms keep their numbers in the clean stack, added ones follow those, and z runs across the layers. Each near atom is at its periodic image nearest the defect, so a bond may cross the cell's edge. An IAO charge is an atom's charge in our DFT code's intrinsic atomic orbitals.", "band_edges_eV": {"HSE06": {"Si": {"valence": 0.0, "conduction": 1.13}, "amorphous SiO₂": {"valence": -3.81, "conduction": 3.66}}, "HISS": {"Si": {"valence": 0.0, "conduction": 1.41}, "amorphous SiO₂": {"valence": -4.31, "conduction": 4.23}}, "TASK": {"Si": {"valence": 0.0, "conduction": 1.0}, "amorphous SiO₂": {"valence": -3.62, "conduction": 4.88}}, "r²SCAN": {"Si": {"valence": 0.0, "conduction": 0.76}, "amorphous SiO₂": {"valence": -3.22, "conduction": 3.14}}, "G₀W₀ from HSE06, in the bulk crystal, on HSE06's scale, with no like correction to the defect's levels": {"known_error": "G₀W₀'s edges aren't shown to be better than the hybrids'. It has no vertex terms or vibrations, its gap of Si is 1.41 eV, or 26% over the 1.12 measured at room temperature, and a start from r²SCAN made seven crystals' gaps 6 to 15% narrower.", "Si": {"valence": -0.55, "conduction": 0.86}}}, "binding_energy_eV": {"against a free NH₂ radical": {"with both in charge 0": {"HSE06": 3.74, "HISS": 3.81, "r²SCAN": 3.73}, "at the valence edge": {"HSE06": 3.74, "HISS": 3.78, "r²SCAN": 3.73}, "at mid-gap": {"HSE06": 3.74, "HISS": 3.81, "r²SCAN": 3.73}, "at the conduction edge": {"HSE06": 3.43, "HISS": 3.57, "r²SCAN": 3.54}}}, "reaction_energy_at_mid-gap_eV": {"exchanging atoms with N₂ molecules and H₂ molecules": {"HSE06": -2.26, "HISS": -2.46, "r²SCAN": -2.25}, "from NH₃, giving off 1/2 H₂": {"HSE06": -1.14, "HISS": -1.23, "r²SCAN": -1.26}}, "effect on the gap of Si": {"bare, it has a deep level in the gap; with the passivant, it is neutral across the gap": ["HSE06", "HISS", "r²SCAN"]}, "lowest_held_charges_as_the_Fermi_level_rises_through_that_gap": {"bare": {"HSE06": ["0", "−1"], "HISS": ["+1", "0", "−1"], "TASK": ["0", "−1"], "r²SCAN": ["0", "−1"]}, "passivated": {"HSE06": ["0"], "HISS": ["0"], "r²SCAN": ["0"]}}, "charge_transition_levels_eV": {"bare": {"+1/0": {"HSE06": -0.08, "HISS": 0.03, "TASK": -0.47, "r²SCAN": -0.33}, "0/−1": {"HSE06": 0.82, "HISS": 1.16, "TASK": 0.53, "r²SCAN": 0.56}}, "passivated": "No deep level was found."}, "agreement_of_the_functionals": {"spread_of_the_binding_energy_at_mid-gap": "0.08 eV, or 2% of HSE06's binding energy", "all_give_the_reaction_with_the_elements_one_sign": true, "all_give_one_effect_on_the_gap": true}, "bare_at_mid-gap_in_HSE06": [{"charge": "0", "net_spin_moment_mu_B": 1, "atoms": [{"atom": "Si124", "bonds_angstrom": {"Si118": 2.326, "Si113": 2.342, "Si127": 2.378}, "bond_angles_degrees": [102.5, 109.3, 110.7], "iao_charge": -0.03, "iao_charge_in_the_clean_stack": 0.07}], "largest_move_of_a_host_atom_angstrom": {"within 5 Å": 0.06, "beyond": 0.01}, "hirshfeld_spins": {"Si124": 0.58}, "hyperfine_couplings_MHz": [{"atom": "Si124", "isotope": "Si-29", "isotropic": -311.6, "principal_values": [-449.4, -243.3, -242.0]}, {"atom": "Si108", "isotope": "Si-29", "isotropic": -39.0, "principal_values": [-47.6, -35.1, -34.2]}, {"atom": "Si103", "isotope": "Si-29", "isotropic": -30.9, "principal_values": [-37.3, -28.4, -27.0]}, {"atom": "Si127", "isotope": "Si-29", "isotropic": -10.2, "principal_values": [-18.8, -6.7, -5.0]}], "localised_orbitals": [{"eV": -0.37, "spin": "up", "filling": 1.0, "share_on_the_near_atoms": 0.47, "largest_shares": {"Si124": 0.22, "Si103": 0.04, "Si113": 0.04, "Si118": 0.04}}, {"eV": 1.16, "spin": "down", "filling": 0.0, "share_on_the_near_atoms": 0.72, "largest_shares": {"Si124": 0.4}}], "included_correction_for_periodic_images_eV": 0.0}], "passivated_in_HSE06": [{"charge": "0", "net_spin_moment_mu_B": 0, "atoms": [{"atom": "N263", "bonds_angstrom": {"H265": 1.006, "H264": 1.009, "Si124": 1.711}, "bond_angles_degrees": [109.6, 118.6, 121.2], "iao_charge": -0.92}, {"atom": "H264", "bonds_angstrom": {"N263": 1.009}, "iao_charge": 0.31}, {"atom": "H265", "bonds_angstrom": {"N263": 1.006}, "iao_charge": 0.32}, {"atom": "Si124", "bonds_angstrom": {"N263": 1.711, "Si113": 2.347, "Si118": 2.372, "Si127": 2.396}, "bond_angles_degrees": [99.2, 105.9, 107.8, 108.6, 110.1, 124.4], "iao_charge": 0.47, "iao_charge_in_the_clean_stack": 0.07}], "new_bonds_angstrom": {"Si124–N263": 1.71, "N263–H264": 1.01, "N263–H265": 1.01}, "largest_move_of_a_host_atom_angstrom": {"within 5 Å": 0.09, "beyond": 0.02}, "included_correction_for_periodic_images_eV": 0.0, "near_atoms_angstrom": {"N263": [-0.14, -0.07, 0.17], "H264": [-0.7, 0.76, 0.27], "H265": [0.48, -0.16, 0.96], "Si124": [0.36, -0.53, -1.4], "O218": [1.63, 1.53, 1.87], "Si113": [-1.58, -0.56, -2.71], "O228": [2.87, -0.67, 1.25], "Si127": [1.3, -2.73, -1.36], "Si118": [2.05, 0.58, -2.65], "O212": [-3.02, -1.82, -0.07], "Si174": [3.1, 0.93, 1.47], "O234": [-1.09, 3.38, 0.17], "N138": [1.88, -3.14, 0.3], "Si123": [-3.46, -0.87, -1.33], "O240": [3.73, 1.43, 0.07], "Si157": [3.16, -2.27, 1.04], "O252": [-3.92, 0.62, -0.79], "Si180": [1.25, 2.97, 2.52], "O255": [-0.36, 3.14, 2.62], "Si125": [-1.15, 4.05, -1.33], "Si163": [-1.5, 3.82, 1.68], "Si103": [-1.06, -2.41, -4.02], "Si108": [2.62, -1.1, -4.17]}}], "hydrogen's_vibrations_in_r²SCAN": {"charge": "0", "stretches_with_only_that_bond's_atoms_moving_per_cm": [{"bond": "N263–H265", "length_angstrom": 1.007, "with_H": {"harmonic": 3612, "anharmonic_fundamental": 3471}, "with_D": {"harmonic": 2640, "anharmonic_fundamental": 2564}}]}, "run_times": ["r²SCAN relaxation in our DFT code, 10 runs (261 to 262 atoms): 54 to 230 s each on 16 vCPUs (AMD EPYC).", "search of the defect's forms with the learned potential PET-MAD, 3 runs (261 to 264 atoms): 178 to 866 s each on 16 vCPUs (AMD EPYC, Intel Xeon).", "r²SCAN single point with a search for lower states in our DFT code, 4 runs (261 to 262 atoms): 115 to 576 s each on 16 vCPUs (AMD EPYC).", "r²SCAN rough single points on the proposed forms in our DFT code, 5 runs (261 to 264 atoms): 23 to 156 s each on 16 vCPUs (AMD EPYC, AMD EPYC 9755, Intel Xeon).", "HSE06 relaxation in our DFT code, 4 runs (261 to 262 atoms): 18 to 24 s each on one H200.", "HSE06 single point with a search for lower states in our DFT code, 4 runs (261 to 262 atoms): 33 to 38 s each on one H200.", "HISS single point with a search for lower states in our DFT code, 4 runs (261 to 262 atoms): 50 to 76 s each on one H200.", "TASK single point with a search for lower states in our DFT code, 4 runs (261 to 262 atoms): 108 to 199 s each on 16 vCPUs (AMD EPYC).", "r²SCAN relaxation in our DFT code, 5 runs (264 atoms): 10 to 22 s each on one H100.", "relaxations with a learned potential, and not DFT, 2 runs (264 atoms): 7 to 13 s each on one shared H100.", "r²SCAN single point with a search for lower states in our DFT code (264 atoms): 16 s on one H100.", "HSE06 relaxation in our DFT code (264 atoms): 16 s on one H100.", "HSE06 single point with a search for lower states in our DFT code (264 atoms): 38 s on one H100.", "HISS single point with a search for lower states in our DFT code (264 atoms): 50 s on one H100.", "r²SCAN displacements of hydrogen in our DFT code (264 atoms): 398 s on 16 vCPUs (AMD EPYC 9755)."]}